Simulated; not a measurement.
{"series": "W adatoms on faces of Rh", "what_changes": "the face", "about": "These values are gathered from the members' own records, and the series may have further members that aren't given here. A pair of members is compared in the methods that have both. The methods disagree on it if two put it in opposite orders, each by more than any stated margin, and it's otherwise too close to tell if one is within that margin. Signs are counted likewise. A percentage is null where the mean size is within the margin. Agreement between methods doesn't show that they're right.", "quantities": [{"quantity": "barrier for hopping, in the easiest direction, in eV", "methods_and_checks": ["Plane-wave PAW in the DFT code. Sites and paths were searched on a learned potential that was corrected to each member's first method, and were converged in every semilocal one, while any hybrid's values are single points. A barrier for hopping is the highest saddle on the lowest route that was found from the adatom's lowest site to a copy of it, less that site's energy. On flat faces, mostly of metals, r²SCAN+rVV10's barriers have a median error of 26% against 87 measurements, which misses our mark of 20%."], "members": [{"member": "Rh(100)", "note": "Its own record lists a doubt, and the adatom is only metastable on the surface. A rearranged structure has an adsorption energy of -7.79 eV in r²SCAN+rVV10.", "r²SCAN+rVV10": 1.645, "PBEsol": 1.611, "RPBE": 1.525}, {"member": "Rh(111)", "note": "Its own record lists a doubt.", "PBEsol": 0.466, "r²SCAN+rVV10": 0.463, "RPBE": 0.435}], "agreement": {"margin": 0.02, "all methods": {"on_each_member's_sign": {"agree": 2, "disagree": 0}, "on_each_pair's_order": {"agree": 1, "disagree": 0}}, "PBEsol against r²SCAN+rVV10": {"on_each_member's_sign": {"agree": 2, "disagree": 0}, "on_each_pair's_order": {"agree": 1, "disagree": 0}, "mean_difference": -0.0155, "mean_absolute_difference_as_percent_of_the_mean_size": 1.8, "mean_absolute_difference_in_changes_between_members_as_percent_of_their_mean_size": 3.1}, "RPBE against r²SCAN+rVV10": {"on_each_member's_sign": {"agree": 2, "disagree": 0}, "on_each_pair's_order": {"agree": 1, "disagree": 0}, "mean_difference": -0.074, "mean_absolute_difference_as_percent_of_the_mean_size": 7.0, "mean_absolute_difference_in_changes_between_members_as_percent_of_their_mean_size": 7.8}}}, {"quantity": "barrier for exchange with a surface atom, in eV", "methods_and_checks": ["Plane-wave PAW in the DFT code. Sites and paths were searched on a learned potential that was corrected to each member's first method, and were converged in every semilocal one, while any hybrid's values are single points. In an exchange the adatom takes a surface atom's place, and that atom becomes the adatom. On flat faces, mostly of metals, r²SCAN+rVV10's barriers have a median error of 26% against 87 measurements, which misses our mark of 20%."], "members": [{"member": "Rh(100)", "note": "Its own record lists a doubt, and the adatom is only metastable on the surface. A rearranged structure has an adsorption energy of -7.79 eV in r²SCAN+rVV10.", "r²SCAN+rVV10": 0.762, "PBEsol": 0.885, "RPBE": 0.659}, {"member": "Rh(110)", "note": "Its own record lists a doubt, and the adatom is only metastable on the surface. A rearranged structure has an adsorption energy of -9.20 eV in PBEsol.", "PBEsol": 0.453, "r²SCAN+rVV10": 0.382, "RPBE": 0.401}], "agreement": {"margin": 0.02, "all methods": {"on_each_member's_sign": {"agree": 2, "disagree": 0}, "on_each_pair's_order": {"agree": 1, "disagree": 0}}, "PBEsol against r²SCAN+rVV10": {"on_each_member's_sign": {"agree": 2, "disagree": 0}, "on_each_pair's_order": {"agree": 1, "disagree": 0}, "mean_difference": 0.097, "mean_absolute_difference_as_percent_of_the_mean_size": 17.0, "mean_absolute_difference_in_changes_between_members_as_percent_of_their_mean_size": 13.7}, "RPBE against r²SCAN+rVV10": {"on_each_member's_sign": {"agree": 2, "disagree": 0}, "on_each_pair's_order": {"agree": 1, "disagree": 0}, "mean_difference": -0.042, "mean_absolute_difference_as_percent_of_the_mean_size": 10.7, "mean_absolute_difference_in_changes_between_members_as_percent_of_their_mean_size": 32.1}}}, {"quantity": "adsorption energy, in eV", "methods_and_checks": ["Plane-wave PAW in the DFT code. Sites and paths were searched on a learned potential that was corrected to each member's first method, and were converged in every semilocal one, while any hybrid's values are single points. An adsorption energy is from the clean slab and the free atom, and is negative where the atom binds. Against 26 measured adsorption energies of metal atoms, nearly all on metals, r²SCAN+rVV10's median error is 26% (0.53 eV; always guessing the measured median gives 15%), and it binds too strongly in 21. That misses our mark of 10%."], "members": [{"member": "Rh(100)", "note": "Its own record lists a doubt, and the adatom is only metastable on the surface. A rearranged structure has an adsorption energy of -7.79 eV in r²SCAN+rVV10.", "r²SCAN+rVV10": -7.375, "PBEsol": -8.163, "RPBE": -6.733}, {"member": "Rh(110)", "note": "Its own record lists a doubt, and the adatom is only metastable on the surface. A rearranged structure has an adsorption energy of -9.20 eV in PBEsol.", "PBEsol": -8.263, "r²SCAN+rVV10": -7.265, "RPBE": -6.751}, {"member": "Rh(111)", "note": "Its own record lists a doubt.", "PBEsol": -7.266, "r²SCAN+rVV10": -6.371, "RPBE": -5.911}], "agreement": {"margin": 0.02, "all methods": {"on_each_member's_sign": {"agree": 3, "disagree": 0}, "on_each_pair's_order": {"agree": 2, "disagree": 1}}, "PBEsol against r²SCAN+rVV10": {"on_each_member's_sign": {"agree": 3, "disagree": 0}, "on_each_pair's_order": {"agree": 2, "disagree": 1}, "mean_difference": -0.894, "mean_absolute_difference_as_percent_of_the_mean_size": 12.8, "mean_absolute_difference_in_changes_between_members_as_percent_of_their_mean_size": 20.9}, "RPBE against r²SCAN+rVV10": {"on_each_member's_sign": {"agree": 3, "disagree": 0}, "on_each_pair's_order": {"agree": 2, "disagree": 0, "too_close_to_tell": 1}, "mean_difference": 0.539, "mean_absolute_difference_as_percent_of_the_mean_size": 7.7, "mean_absolute_difference_in_changes_between_members_as_percent_of_their_mean_size": 18.1}}}]}